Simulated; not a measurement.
{"formula": "GaAlAs2", "space_group": "I-42d", "property": "point defect", "of": {"defect": "V on Ga's site"}, "method": {"name": "HSE06 supercell at one k-point, with the atoms held where r²SCAN left them after a search in PBEsol, and corrected for its size", "program": "VASP 6.6.1, with our DFT code for the band gap and the permittivities, and pydefect 0.10.1 for the correction", "known_error": "Twelve levels of V to Ni in five semiconductors, none an oxide or halide, lay 0.2 eV too near the valence band on average and up to 0.75."}, "notes": ["VASP then ran HSE06 on four of the defect's structures and on the perfect cell, with the atoms held. Those are the states that were stable in r²SCAN or might become so, with any other spin that lay lowest in PBEsol but that neither of the two could hold, and the hybrid hasn't tested any other charge. The valence-band top is the perfect cell's highest level, moved by r²SCAN's step from its k-point to the true top, and the gap of 2.1 eV is HSE06's by our DFT code.", "Where V has a partly filled d or f shell, its levels are less sure, since its structures and spins come from semilocal functionals, and a hybrid too can misplace such a shell.", "Only the nearest neighbours are listed, so longer bonds may be left out.", "The remaining notes are on the crystal's structure and ground state.", "The gap in r²SCAN is typically 20 to 30% too narrow, by our tests."], "caution": "Some of these results are doubtful; see the notes after them.", "structure": {"cell": {"a": 5.672, "c": 11.349}, "sites": [["Ga", "4a", 0, 0, 0], ["Al", "4b", 0, 0, 0.5], ["As", "8d", 0.2501, 0.25, 0.125]], "relaxed_in": "r²SCAN", "starting_structure": "a calculated one from the Alexandria database"}, "values": {"host_band_gap_eV": 2.08, "stable_charges": [0, -1], "transition_levels": [{"charges": "0/-1", "above_valence_band_eV": 1.54, "below_conduction_band_eV": 0.54}]}, "ground_state": {"method": "r²SCAN", "program": "our DFT code", "energy_above_hull_meV_per_atom": 4, "magnetic_order": "none"}, "notes_on_the_results": {"notes": ["Charges from +2 to −2 were calculated, in a supercell of 48 atoms whose images lie 10.6 Å apart. There, at one mean-value k-point, away from Γ, VASP relaxed 25 defect structures with PBEsol, and then, with r²SCAN, the best at each charge that the defect held. A relaxation stops, often at its first step in the second functional, once it is predicted to gain under 4 meV more in the first or 8 meV in the second, and that gain is counted. One that runs out of steps may have up to 50 meV left. The size correction (after Kumagai and Oba) uses a static permittivity of 11.7.", "As the Fermi level rises through the gap, the defect's charge goes from 0 to −1. (0/−1) lies 1.54 eV above the valence-band top and 0.54 eV below the conduction-band bottom. No positive state was found to be stable in the gap (though the crossing (+1/0) lies only 0.32 eV inside the valence band).", "Counting from the valence-band top, the study from r²SCAN's energies, in the same gap, has (0/−1) at 1.67 eV.", "At a charge of 0, with two unpaired electrons and 89% of the atoms' spin on one V, it has 4 As at 2.48 Å, where Ga had 4 As at 2.46 Å. At a charge of −1, with three unpaired electrons and 91% of the atoms' spin on one V, it has 4 As at 2.50 Å, where Ga had 4 As at 2.46 Å.", "Another form of this crystal is 1 meV per atom lower, so this one may be unstable to a distortion that this supercell can't hold."]}, "run_times": {"this_property": ["Our DFT code, r²SCAN single point (8 atoms, 75 k-points): 6 s on 4 vCPUs (AMD EPYC).", "Our DFT code, HSE06 single point with band energies (8 atoms, 75 k-points, bands at 3 k-points): 44 s on 16 vCPUs (AMD EPYC).", "Our DFT code, r²SCAN single point with band energies (8 atoms, 5×5×5 k-mesh, bands at 4 k-points): 7 s on 4 vCPUs (AMD EPYC).", "Our DFT code, r²SCAN DFPT Γ-point phonons, permittivity and Born charges with their ground state (8 atoms, 75 k-points, 7×7×7 k-mesh for the density and further k-points of its own for the field's response): 45 s on 16 vCPUs (AMD EPYC).", "pydefect, finite-size charge corrections, 26 runs: 1 to 3 s each on 4 vCPUs (AMD EPYC), summing to 60 s.", "Its runs, timed or not, include those on the perfect crystal, and the semilocal search for the defect's structures."]}}